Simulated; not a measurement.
{"formula": "BiNb3O9", "space_group": "P2_1/m", "property": "refractive index and optical absorption", "method": {"name": "r²SCAN by independent particles, moved to HSE06's gap, without excitons, local fields, phonons or spin–orbit coupling", "program": "dft", "known_error": "In our tests on 54 crystals with direct gaps over 1.2 eV, it missed the refractive index measured below the gap by 3% on average, while Abbe numbers were about a quarter too high, and absorption near the edge was often only half the measured."}, "notes": ["If p, d or f levels of Bi form a band edge, spin–orbit coupling mixes them, which can brighten a weak or forbidden transition, though not one that parity forbids, and can shrink the spread between polarisations.", "The onsets share the error of HSE06's gap. In our tests on 25 oxides of early transition metals to which it gave 2 to 4 eV, HSE06 missed the measured gap, mostly an edge of absorption, by 0.4 eV on average, and was usually too wide.", "Coordinates of k are in the reciprocal axes of the conventional cell."], "caution": "Some of these results are doubtful; see the notes after them.", "values": {"refractive_index_at_long_wavelengths": 2.41, "electronic_permittivity": 5.82, "refractive_index_at_589_nm": 2.53, "refractive_index_at_589_nm_by_polarisation": {"along c": 2.44, "along a": 2.55, "along b": 2.59}, "birefringence_at_long_wavelengths": 0.116, "birefringence_at_589_nm": 0.145, "abbe_number": 16, "onset_of_direct_absorption_at_1_per_μm_eV": 3.6, "onset_above_band_gap_eV": 0.17, "onset_of_direct_absorption_at_10_per_μm_eV": 4.05, "direct_absorption_at_589_nm_per_μm": 0, "efficiency_of_an_ideal_solar_cell_0.5_μm_thick_by_direct_absorption_percent": 0.9}, "structure": {"cell": {"a": 5.379, "b": 7.533, "c": 8.259, "beta": 92.17}, "sites": [["Bi", "2e", 0.0384, 0.25, 0.4396], ["Nb", "2a", 0, 0, 0], ["Nb", "4f", 0.4756, 0.0073, 0.701], ["O", "2e", 0.0887, 0.25, 0.9833], ["O", "2e", 0.3471, 0.25, 0.6593], ["O", "2e", 0.4348, 0.25, 0.3108], ["O", "4f", 0.1556, 0.5569, 0.7885], ["O", "4f", 0.2651, 0.5386, 0.4662], ["O", "4f", 0.3201, 0.552, 0.1214]], "relaxed_in": "r²SCAN", "starting_structure": "a calculated one from the Alexandria database"}, "ground_state": {"method": "r²SCAN", "program": "dft", "energy_above_hull_meV_per_atom": 13, "magnetic_order": "none"}, "notes_on_the_results": {"notes": ["Every transition is moved up by 0.79 eV, which makes the least direct gap 3.44 eV, as in HSE06. That is also its band gap.", "The transition across r²SCAN's least direct gap, at the zone-boundary point k = (0, 0, 0.5), is forbidden or nearly so: its Kane energy 2|p|²/m is under 0.01 eV. The first transition at that point whose mean Kane energy is 1 eV or more lies 1.01 eV higher.", "Some polarisation reaches 1 per μm at 3.54 eV, and at 3.75 eV all of them do, a spread of 0.20 eV. The first polarisation lies along b and the last at 33° from a, 90° apart.", "Up to 10 eV, the mean ε₂, smoothed, has a peak of 9.4 at 5.6 eV.", "Spin–orbit coupling, which is left out, narrows the least direct gap by 0.07 eV, and may move the onsets by as much.", "The remaining notes are on the crystal's structure and ground state.", "Without spin–orbit coupling, a wide gap in r²SCAN of an oxide of Bi is typically within about 10% of the measured edge of absorption."]}, "run_times": {"this_property": ["HSE06 single point with band energies (26 atoms, 36 k-points, bands at 2 k-points): 31 s on 16 vCPUs (AMD EPYC).", "r²SCAN single point with independent-particle optics, 2 runs (26 atoms, 54 k-points): 29 s (1 k-point for the optics, 70 empty bands) and 11 min (104 empty bands) on 4 vCPUs (AMD EPYC).", "Together these used 53 vCPU-minutes."]}}